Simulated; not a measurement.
{"formula": "TiVO3", "space_group": "R-3", "property": "quasiparticle band gap", "method": {"name": "G₀W₀ from r²SCAN, without phonons or spin–orbit coupling, but for the values that name the coupling", "program": "VASP 6.6.1", "known_error": "In our tests on 16 magnetic insulators of 3d metals, G₀W₀ from r²SCAN missed the measured gap, mostly an optical one, by 0.35 eV on average and by 1.1 at worst, and was usually too narrow. Our tests of G₀W₀ on magnets broadened the response by 0.4 eV, and not by 0.1 as here, and didn't use VASP's spectral method."}, "notes": ["The d orbitals of V are filled as in the ground state, but neither r²SCAN nor G₀W₀ has a U.", "Whether the gap is direct is judged in the zone of the magnetic cell, which is twice as large as the crystal's primitive cell and folds its bands.", "VASP gives the quasiparticle levels, in the ground state's magnetic order, and our own scripts extrapolate them in k-points and basis and interpolate them between k-points.", "The remaining notes are on the crystal's structure and ground state.", "r²SCAN+U can choose the wrong magnetic order, or give one to a crystal that really has none."], "caution": "Some of these results are doubtful; see the notes after them.", "structure": {"cell": {"a": 5.081, "c": 14.081}, "sites": [["Ti", "6c", 0, 0, 0.1466], ["V", "6c", 0, 0, 0.3465], ["O", "18f", 0.0177, 0.3162, 0.7542]], "relaxed_in": "r²SCAN+U (U = 1.4 eV on Ti and 1 eV on V)", "starting_structure": "a calculated one from the Materials Project"}, "values": {"band_gap_eV": 0.78, "gap_type": "indirect", "least_direct_gap_eV": 0.99, "numerical_error_eV": 0.18, "band_gap_with_spin_orbit_eV": 0.78, "band_gap_in_r²SCAN_eV": 0.75, "quasiparticle_weight_at_valence_top": 0.57, "quasiparticle_weight_at_conduction_bottom": 0.61}, "ground_state": {"method": "r²SCAN+U", "program": "our DFT code", "energy_above_hull_meV_per_atom": 0, "band_gap_eV": 1.04, "magnetic_order": "antiferromagnetic"}, "notes_on_the_results": {"notes": ["By their charge within the atoms' spheres, at the nearest k-points that were calculated, the states at the top are 76% V d, and those at the bottom 60% Ti d and 15% V d. In these runs r²SCAN's own gap is 0.75 eV. The electrons' permittivity ε∞, in the RPA on r²SCAN's orbitals, is 12.0 on the finest mesh. The quasiparticles' weights Z are 0.57 at the top and 0.61 at the bottom.", "Convergence: meshes of 8 and 16 k-points, with the screening and the empty bands cut off at 100 eV, put the two edge states 0.97 eV apart. Extrapolating the mesh changes that by −0.01 eV, and extrapolating the basis by −0.18 eV. These steps are numerical, and only their sum is G₀W₀'s gap. The basis's effect was found on a coarse mesh, in the chemical cell with parallel spins, with cutoffs of up to 400 eV, and carried to these states by a fit on their orbitals. The gap's numerical error is about ±0.18 eV, mostly from the basis.", "With spin–orbit coupling and the spins along c, the gap is 0.78 eV. The shifts are those of like states in PBEsol+U, at the edges' k-points and others near them in energy. They are found in a fixed potential, so any reordering of the d orbitals is left out. Self-consistent r²SCAN+U was tried first, but didn't finish, or didn't reach this state or find its like levels.", "With a weight Z as low as 0.57 the one-step correction is unreliable, which the numerical error doesn't cover.", "The main G₀W₀ runs broaden the response by 0.1 eV, on 512 frequencies, and find the self-energy by VASP's spectral method, with their GW step on an unpatched build. Those for the basis's effect, of which only the differences are used, broaden it by 0.4 eV, on 128, without that method. The numerical error has no term for either broadening, which can leave the gap too wide where the starting gap is narrow.", "The numerical error leaves out that of the integral over frequency in the basis's runs, which is least accurate for empty d levels."]}, "run_times": {"this_property": ["VASP, G₀W₀@r²SCAN quasiparticle energies with ground states in r²SCAN+U and r²SCAN, 4 runs (spin-polarised): from 88 s (10 atoms, 4 k-points, 288 bands, 100 eV screening cutoff) to 24 min (20 atoms, 2×2×2 k-mesh, 560 bands, 100 eV screening cutoff) on 16 vCPUs, summing to 54 min.", "VASP, G₀W₀@r²SCAN quasiparticle energies with ground states in r²SCAN+U and r²SCAN (10 atoms, 4 k-points, 1,952 bands, 400 eV screening cutoff, spin-polarised): 24 min on 32 vCPUs (AMD EPYC).", "VASP, r²SCAN+U band energies with and without spin–orbit coupling, including ground states in r²SCAN+U and r²SCAN, with its SCF unconverged (20 atoms, 4 k-points, spin-polarised): 39 min on 16 vCPUs (Intel Xeon).", "VASP, PBEsol+U band energies with and without spin–orbit coupling, including ground states in r²SCAN+U, r²SCAN and PBEsol+U (20 atoms, 4 k-points, spin-polarised): 5.3 min on 16 vCPUs (AMD EPYC).", "Together these used 39 vCPU-hours."]}}